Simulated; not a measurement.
{"material": "amorphous In₆₇Si₁₅Sn₁₀Zn₈ oxide", "family": "amorphous oxide semiconductors", "design": {"base": "In", "second": "Si", "second_percent": 15, "third": "Zn", "third_percent": 8, "fourth": "Sn", "fourth_percent": 10}, "nominal_atomic_percent": {"In": 25.92, "O": 61.32, "Si": 5.8, "Sn": 3.87, "Zn": 3.09}, "method": "One cell of this glass, which learned potentials quenched from the melt and DFT then relaxed. One cell's values scatter about the glass's. Springs kept the hot anions from pairing. So fast a quench leaves more disorder than a real glass has, and the composition may really crystallise or unmix. VASP then calculated the cells in r²SCAN+rVV10 at one k-point, without spin. A cell counts as relaxed if no force is over 0.15 eV/Å. A learned potential proposes how the ions follow a strain or a field, and directions in which it slides are pinned. That can leave one cell's modulus a fifth too high. The moduli are Voigt's averages, an upper bound. Neighbours are counted within 1.32 times the cation's usual distance to its three nearest anions, and their means are over the cations. The mean bond length averages each kind of bond's median. The formation energy is from the elements' crystals and molecules, whose runs had their own cutoff and k-meshes, with no correction. The electrons' responses are plain r²SCAN's. ε∞ is from our DFT code, by perturbation theory on a 3×3×3 mesh, with the cells as VASP had relaxed them. The ions' part of κ is VASP's, with Born charges from a finite field at one k-point. The spectrum is VASP's, of independent electrons on a 3×3×3 mesh, with the empty bands raised by HSE06's shift. Tauc's line is fitted where α is 30,000 to 200,000 per cm, and no gap is given where it ends well below the cells' lowest transitions. The index is at 633 nm, from our DFT code's ε∞, with that spectrum's dispersion.", "check_against_measurements": {"summary": "Against measurements on dense films and bulk glasses of oxides and oxynitrides, this method's mean error, and its root-mean-square error in a change, were: density 1% low and 5% (45 cases); Young's modulus 18% low and 21% (29 cases); index 1% high and 3% (34 cases); dielectric constant κ 3% low and 37% (76 cases); Tauc gap 13% low and 23% (31 cases, and 1 with no value). Over amorphous materials of all sorts, they were 1% high and 2% for 50 bond lengths, and 1% high and 13% for 53 coordination numbers. No formation energy or thermal conductivity was compared. Those cases had ε∞ from VASP's finite field at one k-point, so the index and κ with our DFT code's ε∞ haven't been compared with measurements.", "properties": {"density": {"bar": "met", "least_change_taken_as_resolved": "12%"}, "Young's modulus": {"bar": "missed, with an error in a change of 21% (23% among films), against a bar of 11% and 64% for predicting no change", "least_change_taken_as_resolved": "26%"}, "refractive index": {"bar": "missed, with an error in a change of 4.1% among films, against a bar of 3.5% and 19% for predicting no change", "least_change_taken_as_resolved": "7%"}, "dielectric constant κ": {"bar": "missed, with an error in a change of 37% (45% among films), against a bar of 15% and 90% for predicting no change", "least_change_taken_as_resolved": "57%"}, "mean bond length": {"bar": "missed, with an error in a change of 2.7% among films, against a bar of 2% and 22% for predicting no change", "least_change_taken_as_resolved": "4%"}, "mean coordination number": {"bar": "missed, with an error in a change of 13% (15% among films), against a bar of 10% and 69% for predicting no change", "least_change_taken_as_resolved": "17%"}}}, "atoms_in_the_cell": {"In": 26, "O": 62, "Si": 6, "Sn": 4, "Zn": 3}, "density_g_per_cm3": 6.145, "youngs_modulus_gpa": 100.789, "mean_coordination": 5.282, "mean_bond_length_angstrom": 2.074, "formation_energy_ev_per_atom": -1.966, "static_dielectric_constant": 14.053, "refractive_index": 2.07, "bulk_modulus_gpa": 98.558, "shear_modulus_gpa": 37.903, "electronic_dielectric_constant": 4.071, "hse06_gap_between_levels_at_gamma_ev": 2.397, "failures": [], "structure_from_the_learned_potential": {"cubic_cell_side_angstrom": 10.948, "positions_angstrom": {"In": [[4.638, 5.199, 10.119], [2.076, 0.147, 3.953], [3.964, 1.048, 0.526], [6.926, 2.994, 0.412], [6.272, 4.008, 7.623], [9.87, 4.224, 0.634], [9.083, 0.57, 10.657], [1.804, 3.231, 1.711], [9.846, 9.943, 4.537], [3.264, 2.473, 6.195], [0.165, 0.624, 7.593], [7.51, 0.442, 2.875], [5.51, 7.928, 7.368], [1.419, 8.615, 7.042], [4.285, 6.623, 1.889], [7.754, 7.744, 2.624], [10.491, 6.391, 8.986], [1.072, 0.203, 0.273], [9.344, 3.619, 8.614], [5.461, 0.026, 5.429], [7.6, 4.254, 3.775], [4.038, 8.896, 10.117], [3.196, 0.091, 8.172], [6.362, 0.673, 8.534], [0.129, 4.178, 5.745], [9.002, 6.555, 5.69]], "O": [[4.848, 3.758, 6.202], [8.821, 7.737, 8.908], [6.664, 10.174, 7.026], [4.772, 0.271, 9.737], [8.822, 2.702, 10.414], [2.219, 7.821, 5.213], [9.831, 5.311, 7.192], [7.429, 0.927, 0.91], [7.817, 6.283, 4.0], [3.942, 6.369, 6.804], [7.614, 2.317, 7.837], [10.252, 9.939, 0.677], [3.678, 1.008, 4.806], [8.378, 7.98, 0.617], [5.988, 8.36, 9.418], [10.753, 2.529, 1.9], [9.512, 3.107, 4.329], [10.146, 7.742, 2.337], [0.069, 7.499, 10.757], [3.144, 3.318, 3.292], [5.705, 8.191, 2.245], [2.435, 2.37, 10.844], [5.729, 3.379, 9.697], [2.033, 1.914, 7.847], [3.075, 4.762, 8.793], [10.79, 5.724, 4.424], [8.759, 5.363, 10.041], [2.331, 10.204, 9.967], [1.429, 6.665, 7.858], [7.623, 7.857, 6.543], [0.758, 4.929, 1.183], [6.111, 6.059, 0.445], [0.724, 9.608, 3.604], [6.157, 5.906, 8.496], [4.763, 1.138, 7.172], [2.14, 7.067, 2.426], [10.234, 2.572, 6.946], [1.729, 10.603, 6.49], [10.879, 1.059, 9.686], [5.551, 4.376, 3.403], [10.583, 9.466, 7.914], [0.81, 1.911, 4.363], [8.114, 10.638, 9.122], [4.801, 8.841, 5.574], [9.579, 0.722, 3.307], [3.555, 8.914, 8.016], [2.215, 0.794, 1.911], [8.059, 9.503, 3.608], [8.116, 3.958, 1.817], [7.686, 4.046, 5.88], [5.194, 2.374, 1.649], [0.165, 4.319, 9.494], [4.297, 9.957, 1.03], [3.541, 9.183, 3.422], [3.437, 6.986, 10.873], [2.101, 4.458, 6.375], [4.33, 6.711, 4.029], [10.43, 8.123, 5.42], [3.942, 4.625, 1.26], [9.294, 0.162, 6.257], [5.572, 10.726, 3.24], [7.039, 1.434, 4.704]], "Si": [[10.007, 8.315, 0.8], [4.836, 9.544, 2.472], [2.662, 5.616, 7.456], [3.721, 8.079, 4.654], [4.494, 3.615, 2.465], [10.447, 2.07, 3.426]], "Sn": [[8.538, 9.337, 7.639], [7.332, 6.899, 10.006], [0.709, 7.478, 3.759], [8.447, 2.077, 5.956]], "Zn": [[4.567, 5.215, 5.109], [1.588, 6.575, 0.649], [1.765, 3.254, 9.265]]}}, "structure_relaxed_by_dft": {"cubic_cell_side_angstrom": 10.919, "positions_angstrom": {"In": [[4.628, 5.186, 10.098], [2.047, 0.119, 3.987], [4.011, 1.07, 0.543], [6.927, 3.018, 0.405], [6.244, 3.992, 7.607], [9.882, 4.211, 0.613], [9.081, 0.583, 10.642], [1.811, 3.15, 1.755], [9.781, 9.875, 4.521], [3.249, 2.489, 6.148], [0.166, 0.62, 7.574], [7.468, 0.447, 2.854], [5.51, 7.928, 7.347], [1.45, 8.603, 7.049], [4.25, 6.611, 1.882], [7.698, 7.709, 2.6], [10.48, 6.394, 8.953], [1.109, 0.204, 0.267], [9.335, 3.621, 8.58], [5.443, 0.033, 5.418], [7.608, 4.243, 3.763], [4.006, 8.874, 10.075], [3.192, 0.115, 8.133], [6.351, 0.674, 8.535], [0.146, 4.142, 5.707], [8.95, 6.5, 5.701]], "O": [[4.845, 3.75, 6.172], [8.807, 7.727, 8.875], [6.64, 10.145, 7.02], [4.751, 0.251, 9.717], [8.806, 2.702, 10.372], [2.201, 7.794, 5.214], [9.846, 5.291, 7.18], [7.39, 0.925, 0.883], [7.787, 6.27, 3.994], [3.956, 6.364, 6.788], [7.59, 2.315, 7.822], [10.246, 9.921, 0.687], [3.664, 1.002, 4.793], [8.346, 7.991, 0.601], [5.968, 8.344, 9.411], [10.702, 2.465, 1.855], [9.463, 3.089, 4.298], [10.088, 7.711, 2.344], [0.062, 7.462, 10.745], [3.159, 3.342, 3.338], [5.659, 8.188, 2.223], [2.452, 2.339, 10.819], [5.69, 3.342, 9.682], [2.019, 1.918, 7.803], [3.09, 4.724, 8.758], [10.76, 5.678, 4.391], [8.738, 5.356, 10.009], [2.266, 10.13, 9.869], [1.449, 6.648, 7.854], [7.584, 7.827, 6.533], [0.793, 4.871, 1.235], [6.113, 6.033, 0.465], [0.694, 9.565, 3.59], [6.144, 5.886, 8.488], [4.764, 1.167, 7.159], [2.126, 7.062, 2.416], [10.213, 2.557, 6.917], [1.712, 10.585, 6.418], [10.871, 1.07, 9.659], [5.571, 4.393, 3.399], [10.576, 9.438, 7.889], [0.809, 1.952, 4.33], [8.126, 10.638, 9.089], [4.793, 8.832, 5.55], [9.534, 0.699, 3.314], [3.557, 8.902, 7.962], [2.215, 0.814, 1.941], [7.986, 9.471, 3.592], [8.124, 3.969, 1.802], [7.69, 4.069, 5.887], [5.213, 2.376, 1.683], [0.18, 4.324, 9.493], [4.205, 9.93, 1.022], [3.502, 9.171, 3.426], [3.42, 6.954, 10.827], [2.11, 4.46, 6.34], [4.314, 6.701, 4.012], [10.371, 8.069, 5.416], [3.938, 4.603, 1.263], [9.261, 0.152, 6.238], [5.523, 10.73, 3.204], [7.008, 1.443, 4.691]], "Si": [[9.976, 8.301, 0.809], [4.782, 9.535, 2.458], [2.675, 5.601, 7.435], [3.701, 8.062, 4.651], [4.501, 3.622, 2.485], [10.399, 2.052, 3.397]], "Sn": [[8.523, 9.319, 7.614], [7.318, 6.886, 9.98], [0.69, 7.44, 3.757], [8.418, 2.067, 5.948]], "Zn": [[4.574, 5.21, 5.088], [1.581, 6.519, 0.645], [1.765, 3.234, 9.252]]}}, "run_times": ["r²SCAN response to a field in our DFT code, 4 runs (98 to 101 atoms): 26 to 33 s each on one H100."]}